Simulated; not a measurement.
{"formula": "Y4RhIn3", "space_group": "P4/mmm", "property": "optical response and colour of a metal", "method": {"name": "r²SCAN", "program": "dft", "known_error": "In our tests on 21 metals, its reflectance near 633 nm missed the measured one by 4 percentage points in the median, but by 19 to 28 in copper, TiN and AuAl₂, and in an earlier test by 38 in VN."}, "notes": ["The spectrum is that of independent particles, without local fields or spin–orbit coupling. The free electrons' damping isn't calculated, but taken as 0.1 eV. The transitions between bands are smeared by 0.1 eV, and their lifetimes, which would smooth peaks and dips, are left out.", "A reflectance is a flat surface's at normal incidence, and the colour is that of its mirror reflection in daylight. They and ε are means over polarisations. The film is free-standing and has that mean ε, and the sunlight is AM1.5G. The sphere is far smaller than the wavelength, and a value for a range is a mean over photon energy. The dip is the lowest clear local minimum from 390 to 750 nm, and its place is only rough.", "These are the figures of the magnetic order that is given, and can change much with that order. The plasma energy and colour can be far off if the moments are false.", "The lowest plasmon is taken as the first energy at which ε₁ rises through zero with an ε₂ under 2, or under 5 if that zero is sharp. The strongest peak of energy loss can lie far higher. Over 8 eV ε₁ often grazes zero, so the plasmon can be many eV wide, and another zero could have counted. Its energy hasn't been tested against measurement."], "caution": "The crystal's structure or ground state is in some doubt; see the notes after the results.", "values": {"unscreened_plasma_energy_of_free_electrons_eV": 3.57, "least_unscreened_plasma_energy_over_polarisations_eV": 2.22, "polarisation_of_plasmon_and_onset": "across c", "lowest_plasmon_eV": 12.25, "interband_onset_eV": null, "reflectance_percent": {"450 nm": 52, "550 nm": 50, "633 nm": 49, "650 nm": 50}, "permittivity_at_633_nm": {"ε1": 1.5, "ε2": 16}, "dip_in_reflectance": {"wavelength_nm": 570, "reflectance_percent": 49}, "interband_ε2": {"0.5 eV": 54, "0.75 eV": 39, "1 eV": 29, "1.25 eV": 27, "1.5 eV": 19, "2 eV": 16, "3 eV": 12, "5 eV": 8.8}, "colour_CIELAB": {"L*": 76, "a*": -1, "b*": -2, "C*": 2}, "sunlight_absorbed_by_an_opaque_piece_percent": 44, "daylight_through_a_10_nm_film_percent": 25, "width_of_hyperbolic_range_eV": 0.0, "absorption_of_a_small_sphere_in_water_um2_per_um3": {"400 to 700 nm": 17, "700 to 1350 nm": 6.4}, "mean_interband_ε2_from_800_to_2500_nm": 32}, "structure": {"cell": {"a": 3.462, "c": 16.586}, "sites": [["Y", "2g", 0, 0, 0.101], ["Y", "2g", 0, 0, 0.3678], ["Rh", "1c", 0.5, 0.5, 0], ["In", "1d", 0.5, 0.5, 0.5], ["In", "2h", 0.5, 0.5, 0.237]], "relaxed_in": "r²SCAN", "starting_structure": "a calculated one from the Alexandria database"}, "ground_state": {"method": "r²SCAN", "program": "dft", "energy_above_hull_meV_per_atom": 50, "magnetic_order": "antiferromagnetic", "kind_of_order_is_decided_in_this_method": false}, "notes_on_the_results": {"notes": ["The free electrons' plasma energy is 3.57 eV (4.1 across c and 2.2 along c). The plasmon is given for light polarised across c, where the crystal conducts best. That polarisation's ε₁ first rises through zero at 1.67 eV, but with an ε₂ of 17 that is too damped to count as a plasmon. The lowest zero that is sharp, or has little loss, is the plasmon at 12.25 eV.", "For light polarised across c, the ε₂ of the transitions between bands is already over 1 at 0.3 eV, the lowest energy that is looked at, so no onset is given. A clear window, in which it stays under 1 just above the plasmon, is looked for only where the plasmon lies under 5 eV.", "At 633 nm, by axis, ε is 3.4 + 16i across c and −2.5 + 16i along c. Depending on the polarisation, it reflects 47% across c and 54% along c, a contrast of 6 points by the unrounded values.", "The absorption of a small sphere of it in water has no strong, clear peak between 0.5 and 5 eV, but rises to 59 μm² per μm³ by 5 eV. The sphere's plasmon needs ε₁ near −3.5 and a small ε₂.", "From 3.53 eV to 4.60 eV, ε₁ is negative for one polarisation and positive for another, and that is the widest of several such stretches. But to count as hyperbolic it has to be larger in size than ε₂ in both, and no such range is 0.05 eV wide. Within that stretch it comes nearest at 3.80 eV, where ε is −2.4 + 11i across c and 1.3 + 8.3i along c.", "The remaining notes are on the crystal's structure and ground state.", "The magnetic order is undecided, since the lowest states are too close to rank with confidence. DFT often gives a metal weak moments that the real one lacks, so this one's may not be real."]}, "run_times": {"this_property": ["r²SCAN single point with independent-particle optics (8 atoms, 484 k-points, 242-point k-mesh for the optics, 134 bands, k·p interpolation between the k-points, spin-polarised): 3.9 min on 4 vCPUs (AMD EPYC)."]}}